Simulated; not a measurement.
{"formula": "Ca3Ag4In7", "space_group": "C2/m", "property": "Bader charges", "method": {"name": "r²SCAN, with Bader's analysis of the density", "program": "our DFT code", "known_error": "In our tests on over 100 crystals, our DFT code's and VASP's mean charges of an element differed by 0.01 e in the median, and by about 0.3 e at most, in perchlorates, where our DFT code's match a calculation with all the electrons."}, "notes": ["Sites are numbered by element in the order of the structure's list, and are given only where an element's atoms differ by 0.05 e or more.", "A Bader charge is not an oxidation state: in a salt it's usually smaller, and in an alloy it also counts how the atoms share the space.", "Our own script averages the atoms' charges, and gives any maximum of the density on a bond between two like atoms of a non-metal or metalloid to those atoms.", "Electrons between the atoms, as in an electride, count as an atom's unless the density has a maximum there."], "values": {"mean_charges_e": {"Ca": 1.41, "Ag": -0.79, "In": -0.15}, "charges_of_unlike_sites_e": {"Ca1": 1.45, "Ca2": 1.38, "Ag1": -0.74, "Ag2": -0.84, "In1": -0.26, "In2": -0.15, "In3": -0.13, "In4": -0.13}, "mean_basin_volumes_Å3": {"Ca": 15.5, "Ag": 26.1, "In": 26.5}}, "structure": {"cell": {"a": 17.076, "b": 4.588, "c": 10.551, "beta": 125.52}, "sites": [["Ca", "2a", 0, 0, 0], ["Ca", "4i", 0.3068, 0, 0.3027], ["Ag", "4i", 0.1225, 0, 0.837], ["Ag", "4i", 0.3396, 0, 0.7298], ["In", "2c", 0, 0, 0.5], ["In", "4i", 0.1571, 0, 0.4251], ["In", "4i", 0.323, 0, 0.9741], ["In", "4i", 0.4953, 0, 0.7053]], "relaxed_in": "r²SCAN", "starting_structure": "a calculated one from the Alexandria database"}, "ground_state": {"method": "r²SCAN", "program": "our DFT code", "energy_above_hull_meV_per_atom": 36, "magnetic_order": "none"}, "run_times": {"this_property": ["Our DFT code, r²SCAN single point with Bader charges (14 atoms, 288 k-points): 24 s on 16 vCPUs (AMD EPYC)."]}}